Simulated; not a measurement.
{"formula": "Ba2Mg2Sb3", "space_group": "C2/m", "property": "band gap under pressure", "method": {"name": "r²SCAN+rVV10, from cells of slightly less and more volume with the shape and atoms relaxed, at 0 K", "program": "dft", "known_error": "In our tests of r²SCAN on nine mostly stiff crystals without moments, the gap's dE/d ln V was on average 1.0 eV from the measured one and its dE/dP 7 meV per GPa, though a soft crystal's error per GPa can be many times that."}, "notes": ["The slopes leave out spin–orbit coupling, which can change them."], "caution": "Some of these results are doubtful; see the notes after them.", "values": {"gap_slope_with_pressure_meV_per_GPa": -14.9, "gap_slope_with_log_volume_eV": 0.56, "least_direct_gap_slope_with_log_volume_eV": 0.39, "hydrostatic_bulk_modulus_GPa": 37.9}, "structure": {"cell": {"a": 18.174, "b": 4.817, "c": 13.476, "beta": 126.14}, "sites": [["Ba", "4i", 0.1088, 0, 0.4554], ["Ba", "4i", 0.2327, 0, 0.8346], ["Mg", "4i", 0.0855, 0, 0.1526], ["Mg", "4i", 0.4636, 0, 0.1847], ["Sb", "4i", 0.111, 0, 0.9598], ["Sb", "4i", 0.3466, 0, 0.6992], ["Sb", "4i", 0.4252, 0, 0.3727]], "relaxed_in": "r²SCAN+rVV10", "starting_structure": "a calculated one from the Alexandria database"}, "ground_state": {"method": "r²SCAN+rVV10", "program": "dft", "energy_above_hull_meV_per_atom": 0, "band_gap_eV": 0.47, "band_gap_with_spin_orbit_eV": 0.45, "magnetic_order": "none"}, "notes_on_the_results": {"notes": ["With 2% less and more volume (steps of 0.02 in ln V), and the shape and atoms relaxed, the pressure changes by +0.79 and −0.73 GPa, which is a bulk modulus of 37.9 GPa. Each 1% of volume changes a by 0.34%, b by 0.30% and c by 0.32%, and the angles too.", "The r²SCAN+rVV10 gap changes by −12 meV when squeezed and by +11 meV when stretched, so dE/d ln V is 0.56 eV and dE/dP is −14.9 meV per GPa.", "The least direct gap changes by −9 meV when squeezed and by +7 meV when stretched, so its dE/d ln V is 0.39 eV and its dE/dP is −10.3 meV per GPa.", "A slope of under 1 eV in the volume is within the method's error, so even its sign is unsure.", "The remaining notes are on the crystal's structure and ground state.", "In r²SCAN+rVV10, a gap as narrow as this crystal's is often half the real one, or less."]}, "run_times": {"this_property": ["r²SCAN+rVV10 relaxation in a fixed cell, 7 runs (14 atoms, 80 k-points): from 12 s (1 step) to 24 s (4 steps) on 16 vCPUs (AMD EPYC), summing to 2.4 min.", "r²SCAN+rVV10 single point with band energies, 3 runs (14 atoms, bands at 37 k-points): from 12 s (60 k-points) to 14 s (54 k-points) on 16 vCPUs (AMD EPYC), summing to 40 s.", "Together these used 50 vCPU-minutes."]}}